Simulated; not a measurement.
{"formula": "Li4UO5", "space_group": "I4/m", "property": "point defect", "of": {"defect": "Nb on U's site"}, "method": {"name": "DD-RSH-CAM supercell at one k-point, with the atoms held where r²SCAN left them after a search in PBEsol, and corrected for its size", "program": "VASP 6.6.1, with our DFT code for the band gap and the permittivities, and pydefect 0.10.1 for the correction", "known_error": "Four deep acceptors' levels were 0.4 to 1.2 eV deeper than measured."}, "notes": ["Charges from +1 to −1 were calculated, in a supercell of 80 atoms whose images lie 9.5 Å apart. There, at one mean-value k-point, away from Γ, VASP relaxed nine defect structures with PBEsol, and then, with r²SCAN, the best at each charge that the defect held. A relaxation stops, often at its first step in the second functional, once it is predicted to gain under 4 meV more in the first or 8 meV in the second, and that gain is counted. One that runs out of steps may have up to 50 meV left. The size correction (after Kumagai and Oba) uses a static permittivity of 13 to 22 by axis.", "Where Nb has a partly filled d or f shell, its levels are less sure, since its structures and spins come from semilocal functionals, and a hybrid too can misplace such a shell. Much of the conduction-band bottom lies on U, whose 5f levels r²SCAN misplaces, so the defect's levels are less sure than usual.", "This Nb has no valence electron left to give once the defect's charge is −1, so at +1 the further holes are on the host's atoms. Only the nearest neighbours are listed, so longer bonds may be left out.", "The remaining notes are on the crystal's structure and ground state.", "Where empty 5f levels set the gap, that in r²SCAN can be far narrower than a hybrid functional's, and we haven't tested it against measurement.", "With spin–orbit coupling a gap in r²SCAN is usually too narrow, so it needn't be nearer the real one than the gap without."], "caution": "Some of these results are doubtful; see the notes after them.", "structure": {"cell": {"a": 6.689, "c": 4.44}, "sites": [["Li", "8h", 0.1854, 0.4191, 0], ["U", "2a", 0, 0, 0], ["O", "2b", 0, 0, 0.5], ["O", "8h", 0.0868, 0.7112, 0]], "relaxed_in": "r²SCAN", "starting_structure": "a calculated one from the Materials Project"}, "values": {"host_band_gap_eV": 5.81, "stable_charges": [1, -1], "further_charges_may_be_stable": true, "transition_levels": [{"charges": "+1/-1", "above_valence_band_eV": 2.08, "below_conduction_band_eV": 3.73}]}, "ground_state": {"method": "r²SCAN", "program": "our DFT code", "energy_above_hull_meV_per_atom": 0, "magnetic_order": "none"}, "notes_on_the_results": {"notes": ["VASP then ran DD-RSH-CAM on three of the defect's structures and on the perfect cell, with the atoms held. Those are the states that were stable in r²SCAN or might become so, with any other spin that lay lowest in PBEsol but that neither of the two could hold, and the hybrid hasn't tested any other charge. The valence-band top is the perfect cell's highest level, moved by r²SCAN's step from its k-point to the true top, and the gap of 5.8 eV is DD-RSH-CAM's by our DFT code. These values leave out spin–orbit coupling, which narrows the ground state's gap by 0.42 eV. DD-RSH-CAM's share of exact exchange falls from 100% at short range to 25% at long range, which is the inverse of the crystal's electronic permittivity, and is half way between at 0.3 Å. Where a band edge is made of f levels, DD-RSH-CAM's gap can be far too wide. In our tests of CeO₂ and ThO₂, whose f shells are empty, it is 5.0 and 7.3 eV, where HSE06 gives 3.6 and 6.1.", "As the Fermi level rises through the gap, the defect's charge goes from +1 to −1. (+1/−1) lies 2.08 eV above the valence-band top and 3.73 eV below the conduction-band bottom. It takes more than one electron at once, but there the charge 0 lies 0.05 eV higher, so near that a negative U isn't shown.", "Counting from the valence-band top, the study from r²SCAN's energies, in HSE06's gap of 4.0 eV, has (+1/0) unsettled at 0.61 eV; (0/−1) at 1.15 eV. That puts (0/−1) 2.88 eV below HSE06's conduction-band bottom. That study's energy at a charge of 0 isn't plain r²SCAN's, whose self-interaction tends to spread a carrier. The trapped hole's energy is taken from its orbital, as calculated in the same structure without that carrier.", "At a charge of −1, it has 6 O at 2.00 to 2.10 Å, where U had 6 O at 2.02 to 2.22 Å. At a charge of +1, it has 6 O at 1.87 to 2.12 Å, where U had 6 O at 2.02 to 2.22 Å, and lies 0.3 Å off the site, and two O have formed a bond of 1.54 Å.", "At a charge of 0, DD-RSH-CAM leaves a force of 1.3 eV/Å, net of any in the perfect cell, on an atom of a localised state that misses being stable by 0.05 eV, so that state might gain up to some tenths of an eV by relaxing. With self-interaction taken out, the study in r²SCAN traps a hole 1.15 eV from the valence-band top, at a charge of 0. Methods can differ by half an eV or more on such a carrier, even on one structure.", "The remaining notes are on the crystal's structure and ground state.", "Learned potentials relaxed some other structures of this formula and put them higher, and DFT didn't calculate them, so one may still be lower."]}, "run_times": {"this_property": ["Our DFT code, r²SCAN DFPT permittivity and Born charges with their ground state (10 atoms, 160 k-points, 640-point k-mesh for the field's response in a reduced basis, 1,024-point k-mesh for the sum of the electric susceptibility): 3.9 min on 4 vCPUs (Intel Xeon 6975P-C).", "Our DFT code, RPA@r²SCAN dielectric matrix at one q-point with its ground state (10 atoms, 2×2×2 k-mesh, 892 empty bands, 150 eV screening cutoff): 14 s on 4 vCPUs (Intel Xeon).", "Our DFT code, DD-RSH-CAM single point (10 atoms, 5×5×5 k-mesh): 42 s on 16 vCPUs (Intel Xeon).", "Our DFT code, DD-RSH-CAM's screened stand-in single point with band energies (10 atoms, 5×5×5 k-mesh, bands at 5 k-points): 95 s on 16 vCPUs (Intel Xeon).", "Our DFT code, r²SCAN single point (10 atoms, 96 k-points): 4 s on 4 vCPUs (AMD EPYC).", "Our DFT code, HSE06 single point with band energies (10 atoms, 5×5×5 k-mesh, bands at 5 k-points): 42 s on 16 vCPUs (AMD EPYC).", "Our DFT code, r²SCAN single point with band energies (10 atoms, 7×7×7 k-mesh, bands at 4 k-points): 9 s on 4 vCPUs (AMD EPYC).", "Our DFT code, r²SCAN DFPT Γ-point phonons, permittivity and Born charges with their ground state (10 atoms, 160 k-points, 640-point k-mesh for the field's response in a reduced basis, 1,024-point k-mesh for the sum of the electric susceptibility): 1.9 min on 16 vCPUs (AMD EPYC).", "pydefect, finite-size charge corrections, 17 runs: 2 to 3 s each on 4 vCPUs, summing to 36 s.", "Its runs, timed or not, include those on the perfect crystal, and the semilocal search for the defect's structures."]}}